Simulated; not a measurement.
{"formula": "V2BC", "space_group": "Cmcm", "property": "plasma frequency and Fermi velocity", "method": {"name": "r²SCAN", "program": "The DFT code and BoltzTraP2 26.3.1", "known_error": "In our tests on 28 metals, its plasma frequencies missed the measured ones by 13% in the median and were mostly too high, most of all in the magnets Fe and FeSn, at 1.7 and 2.6 times the measured."}, "notes": ["BoltzTraP2 interpolated the bands from 468 irreducible k-points. The sums over the Fermi surface are at 300 K, without spin–orbit coupling. The plasma frequency is Drude's, unscreened. All electrons are taken to have one mean free path λ, which isn't calculated. Correlations that make electrons heavier are left out."], "values": {"plasma_frequency_eV": 4.08, "rms_fermi_velocity_1e5_m_per_s": 3.45, "resistivity_times_mean_free_path_1e-16_ohm_m2": 10.9, "lowest_plasma_frequency_eV": 3.71, "highest_plasma_frequency_eV": 4.27, "resistivity_times_mean_free_path_along_best_axis_1e-16_ohm_m2": 9.94, "resistivity_times_mean_free_path_along_worst_axis_1e-16_ohm_m2": 12.8}, "structure": {"cell": {"a": 2.988, "b": 16.55, "c": 2.942}, "sites": [["V", "4c", 0, 0.0715, 0.25], ["V", "4c", 0, 0.309, 0.25], ["B", "4c", 0, 0.4702, 0.25], ["C", "4c", 0, 0.189, 0.25]], "relaxed_in": "r²SCAN", "starting_structure": "a calculated one from the Alexandria database"}, "ground_state": {"method": "r²SCAN", "program": "dft", "energy_above_hull_meV_per_atom": 46, "magnetic_order": "none"}, "notes_on_the_results": {"notes": ["The plasma frequency is 4.27 eV along b, 4.24 along c and 3.71 along a, with a root mean square of 4.08. On their own k-mesh, these sums have 0.49 states per eV and atom at the Fermi level.", "The resistivity times λ is 9.94 × 10⁻¹⁶ Ω m² along c, 10.4 along b and 12.8 along a, with a harmonic mean of 10.9."]}, "run_times": {"this_property": ["r²SCAN single point with band energies (8 atoms, 640 k-points, bands at 192 k-points): 8 s on 4 vCPUs (AMD EPYC).", "r²SCAN single point with band energies, 2 runs (8 atoms, 640 k-points): 7 s (bands at 468 k-points) and 7 s (bands at 320 k-points) on 16 vCPUs (AMD EPYC).", "BoltzTraP2, band interpolation and Boltzmann transport, 2 runs (8 atoms, 7 bands): 4 s (192 irreducible k-points) and 5 s (468 irreducible k-points) on 4 vCPUs (AMD EPYC).", "Together these used 4.9 vCPU-minutes."]}}